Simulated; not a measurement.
{"formula": "Ca3Ni2Ga3", "space_group": "Cmcm", "property": "Bader charges", "method": {"name": "r²SCAN, with Bader's analysis of the density", "program": "our DFT code", "known_error": "In our tests on over 100 crystals, our DFT code's and VASP's mean charges of an element differed by 0.01 e in the median, and by about 0.3 e at most, in perchlorates, where our DFT code's match a calculation with all the electrons."}, "notes": ["Sites are numbered by element in the order of the structure's list, and are given only where an element's atoms differ by 0.05 e or more.", "A Bader charge is not an oxidation state: in a salt it's usually smaller, and in an alloy it also counts how the atoms share the space.", "Our own script averages the atoms' charges, and gives any maximum of the density on a bond between two like atoms of a non-metal or metalloid to those atoms.", "Electrons between the atoms, as in an electride, count as an atom's unless the density has a maximum there."], "values": {"mean_charges_e": {"Ca": 1.34, "Ni": -0.95, "Ga": -0.7}, "charges_of_unlike_sites_e": {"Ga1": -1.16, "Ga2": -0.47}, "mean_basin_volumes_Å3": {"Ca": 14.8, "Ni": 21.1, "Ga": 26.2}}, "structure": {"cell": {"a": 4.097, "b": 10.787, "c": 14.95}, "sites": [["Ca", "4c", 0, 0.1397, 0.25], ["Ca", "8f", 0, 0.4383, 0.1066], ["Ni", "8f", 0, 0.2736, 0.608], ["Ga", "4c", 0, 0.8402, 0.25], ["Ga", "8f", 0, 0.1644, 0.0384]], "relaxed_in": "r²SCAN", "starting_structure": "a calculated one from the Alexandria database"}, "ground_state": {"method": "r²SCAN", "program": "our DFT code", "energy_above_hull_meV_per_atom": 41, "magnetic_order": "none"}, "run_times": {"this_property": ["Our DFT code, r²SCAN single point with Bader charges (16 atoms, 288 k-points): 22 s on 16 vCPUs (AMD EPYC)."]}}